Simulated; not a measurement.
{"formula": "V6Mo5Fe", "space_group": "Immm", "property": "plasma frequency and Fermi velocity", "method": {"name": "r²SCAN", "program": "The DFT code and BoltzTraP2 26.3.1", "known_error": "In our tests on 28 metals, its plasma frequencies missed the measured ones by 13% in the median and were mostly too high, most of all in the magnets Fe and FeSn, at 1.7 and 2.6 times the measured."}, "notes": ["BoltzTraP2 interpolated the bands from 1331 irreducible k-points. The sums over the Fermi surface are at 300 K, without spin–orbit coupling. The plasma frequency is Drude's, unscreened. All electrons are taken to have one mean free path λ, which isn't calculated. Correlations that make electrons heavier are left out.", "These are the figures of the magnetic order that is given, and can change much with that order.", "The remaining notes are on the crystal's structure and ground state.", "r²SCAN puts the magnetic metals Cr, Fe and Co too low in energy beside many of their compounds, so one that has been made can seem unstable, most of all where that element is among its competing phases.", "r²SCAN can give a metal moments that are too large, or that the real one lacks, and can choose the wrong order."], "structure": {"cell": {"a": 4.288, "b": 6.067, "c": 12.891}, "sites": [["V", "4g", 0, 0.2512, 0], ["V", "8l", 0, 0.25, 0.3341], ["Mo", "2b", 0, 0.5, 0.5], ["Mo", "4i", 0, 0, 0.1672], ["Mo", "4j", 0.5, 0, 0.337], ["Fe", "2c", 0.5, 0.5, 0]], "relaxed_in": "r²SCAN", "starting_structure": "a calculated one from the Alexandria database"}, "values": {"plasma_frequency_eV": 5.83, "rms_fermi_velocity_1e5_m_per_s": 5.46, "resistivity_times_mean_free_path_1e-16_ohm_m2": 8.51, "lowest_plasma_frequency_eV": 5.38, "highest_plasma_frequency_eV": 6.4, "resistivity_times_mean_free_path_along_best_axis_1e-16_ohm_m2": 7.33, "resistivity_times_mean_free_path_along_worst_axis_1e-16_ohm_m2": 9.7, "spin_polarisation_of_current_percent": -24}, "ground_state": {"method": "r²SCAN", "program": "dft", "energy_above_hull_meV_per_atom": 25, "magnetic_order": "ferrimagnetic"}, "notes_on_the_results": {"notes": ["The plasma frequency is 6.40 eV along b, 5.67 along c and 5.38 along a, with a root mean square of 5.83.", "The resistivity times λ is 7.33 × 10⁻¹⁶ Ω m² along b, 8.85 along c and 9.70 along a, with a harmonic mean of 8.51.", "The mean plasma frequency is 3.59 eV for the majority spin and 4.59 eV for the minority spin, which add in squares. In these sums the two spins have 0.34 and 0.27 states per eV and atom, with root-mean-square velocities of 4.50 and 6.48 × 10⁵ m/s. With one relaxation time, the current's spin polarisation is 24%, in favour of the minority spin."]}, "run_times": {"this_property": ["r²SCAN single point with band energies, 9 runs (12 atoms, 540 k-points, spin-polarised): from 27 s (bands at 192 k-points) to 48 s (bands at 484 k-points) on 16 vCPUs (AMD EPYC), summing to 5.7 min.", "BoltzTraP2, band interpolation and Boltzmann transport, 4 runs (12 atoms, 22 bands): from 12 s (93 irreducible k-points) to 24 s (1,331 irreducible k-points) on 4 vCPUs (AMD EPYC), summing to 69 s.", "Together these used 96 vCPU-minutes."]}}